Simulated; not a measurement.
{"material": "amorphous SiO₂/largely crystalline HfO₂ with an oxide layer of Po, at 10.9×10¹⁴ cations/cm²", "family": "thinner and thicker dipole layers between amorphous silica and largely crystalline hafnia", "design": {"dopant": "Po", "codopant": null, "share": 50, "cations": 12}, "added_cations_1e14_per_cm2": {"Po": 10.88}, "method": "Learned potentials made this structure. NEP89 quenched the two films, and PET-MAD relaxed them, and then, with every mass set to 25 u, melted the middle of the stack at 5000 K, held it at 3200 K for 4.5 ps, cooled it to 1400 K in 9 ps and then to 100 K, and relaxed it. r²SCAN at 500 eV (PAW, Γ point, dipole correction) then relaxed it for up to 12 steps, towards 0.12 eV/Å. Atoms tagged 0 stayed where the potentials put them, and those tagged 2 moved as one body. The undoped stacks' and crystalline oxides' values were calculated beforehand in the DFT code, with the same PAW files. A threshold shift is the vacuum step of a blank, which is the same stack with a layer of HfO₂, less this stack's. The blank's layer has as many cations as this one. What HSE06 adds to the blank is taken from a blank with eight. No cell was tested for whether bonds still join the silica to the hafnia.", "check_against_measurements": "At this dose the method failed its check. With La, Al and Y, mean shifts from the blank were 0.37 V off, where predicting no shift gives 0.29, though the three came out in the measured order. From the stack with no layer, which wasn't the check's zero, they were 0.20 V off. The measured values were interpolated or scaled from other doses, and the other elements and quantities are unchecked at this one. No measured shift was compared for Po.", "limits": "There is no silicon channel, gate metal or fixed charge, and the layer was put at the interface by hand. The potentials have no explicit long-range electrostatics. PET-MAD's energies favour large dipoles more than r²SCAN's do, so it probably exaggerates differences between layers. The slab's free faces can set its gap. The melt's height is fixed by an assumed volume for each oxide, which the added thickness mostly repeats.", "note": "This is one small glass. Its step scatters from glass to glass by 0.6 to 1.2 V, depending on the layer, so only the mean of many is a prediction. A state's shares are as the DFT code divides it among the atoms, and another division would give other shares.", "zero_of_the_shifts": "The blank only adds HfO₂ to HfO₂, which should shift nothing, yet its vacuum step lies 0.41 ± 0.05 V from that of the stack with no layer, for an unknown cause. So the zero of these shifts is unsure by about that much, and those from the blank were mostly more negative than the measured ones.", "threshold_shift_of_all_cells_V": {"mean": -0.994, "standard_error": 0.062, "cells": 125, "mean_from_the_stack_with_no_layer": -0.578}, "r2SCAN": {"vacuum_step_hafnia_less_silica_eV": 0.025, "slab_gap_eV": 1.2, "highest_filled_state_shares": {"Si": 0.01, "O": 0.4, "Hf": 0.02, "Po": 0.57}, "lowest_empty_state_shares": {"Si": 0.01, "O": 0.49, "Hf": 0.04, "Po": 0.46}, "threshold_shift_V": -1.478, "largest_force_left_eV_per_angstrom": 0.718, "dopants": {"Po": {"effective_coordination_number": 3.92, "oxygen_bond_angstrom": 2.117, "share_of_its_oxygens_on_Si": 0.33, "share_of_its_oxygens_on_Hf": 0.42}}, "Si_O_Si_bridges": 42, "oxygens_on_one_Si": 12, "O_O_bonds": 1}, "structure_from_the_learned_potentials": {"cell_angstrom": [10.5, 10.5, 31.0], "elements": "Si O Si O O O O O O Si O O Si O O O Si O O O Si O O O Si O O O O O Si O Si Si Si Si Si Si O O O O O Si Si O O O Si O O Si O Si Si O O Si O Si O O O O Si O O O O O Si O O O O Hf O O O O Hf O O Hf O Hf Hf O O O O O Hf O Hf O Hf O Hf Hf Hf O Hf O Hf O Hf O Hf O O Hf O O Hf O Hf O O O O O O Hf Hf Hf Hf O O O O Hf O O O O O O O O O Hf O O O Po Po Po Po O O Po O O O O Po O O O O O O O O O O Po O Po Po O O Po Po O O O O Po", "tags": "110101100111101110000000111110101111000111001001001010011001101110010001122221121222121211112112111212122211222112112211121112211222222211112212111111111111111111111111111111111111", "positions_angstrom": [[1.076, 5.645, 12.077], [1.3, 9.419, 12.567], [9.562, 9.841, 6.481], [8.169, 1.818, 10.15], [8.583, 8.67, 5.873], [1.482, 4.079, 12.166], [8.91, 6.902, 15.215], [3.155, 3.699, 8.036], [9.185, 4.072, 5.776], [5.161, 2.33, 11.383], [2.302, 10.196, 10.244], [0.381, 5.888, 10.645], [8.121, 7.148, 9.231], [2.905, 9.26, 7.768], [5.762, 3.011, 12.733], [3.703, 8.046, 10.158], [2.554, 8.88, 9.325], [1.441, 1.63, 7.472], [7.373, 2.01, 5.955], [2.531, 6.176, 7.486], [7.741, 3.559, 6.407], [5.068, 5.57, 7.766], [2.299, 7.861, 5.545], [6.284, 1.317, 8.227], [1.138, 10.495, 11.362], [1.361, 2.949, 9.777], [9.422, 6.384, 8.547], [5.875, 3.046, 10.105], [5.575, 0.728, 11.449], [8.574, 0.166, 7.498], [5.202, 3.571, 14.159], [7.752, 3.458, 8.063], [3.744, 6.643, 11.011], [7.049, 2.451, 9.156], [8.989, 5.897, 13.928], [9.954, 3.719, 15.707], [7.122, 0.737, 6.971], [2.515, 6.272, 5.868], [0.587, 4.054, 7.491], [1.878, 7.745, 15.211], [3.172, 1.695, 16.44], [3.516, 5.476, 9.914], [2.121, 0.061, 5.567], [1.067, 1.28, 5.903], [6.741, 6.912, 11.795], [4.037, 5.784, 5.391], [10.129, 0.573, 5.568], [1.228, 7.945, 9.318], [3.575, 5.255, 8.32], [0.416, 9.106, 6.993], [9.328, 2.185, 15.926], [7.108, 8.424, 6.572], [1.014, 0.032, 15.529], [5.492, 5.781, 6.205], [1.964, 9.177, 6.442], [9.184, 8.025, 10.203], [8.8, 0.234, 12.83], [1.657, 3.068, 8.208], [7.347, 8.009, 8.131], [1.987, 2.836, 11.246], [7.146, 6.406, 10.266], [6.373, 9.893, 6.412], [7.097, 5.58, 17.444], [3.588, 2.672, 11.241], [10.451, 7.066, 9.65], [0.985, 2.749, 5.194], [1.237, 5.369, 5.32], [7.656, 0.233, 16.222], [6.233, 7.219, 5.939], [6.572, 4.59, 5.879], [0.334, 4.105, 5.891], [4.554, 10.043, 16.866], [5.852, 6.67, 20.096], [2.424, 8.202, 23.986], [0.661, 3.269, 25.801], [4.173, 7.089, 24.273], [5.918, 5.682, 23.787], [0.528, 1.542, 22.101], [4.718, 3.445, 18.175], [7.677, 0.462, 25.738], [5.915, 0.162, 21.67], [4.169, 3.273, 25.799], [0.667, 0.46, 25.744], [4.166, 1.838, 24.274], [5.975, 2.634, 15.267], [0.673, 7.086, 24.279], [9.387, 5.374, 21.59], [7.664, 3.272, 25.797], [7.667, 6.83, 22.056], [7.655, 8.142, 18.208], [0.76, 9.537, 21.806], [0.789, 1.451, 18.391], [9.415, 4.421, 25.374], [9.164, 6.612, 19.924], [5.961, 5.423, 21.723], [2.411, 0.425, 23.789], [9.373, 0.184, 21.69], [5.466, 5.148, 14.314], [7.651, 2.833, 20.436], [2.414, 4.421, 25.374], [2.466, 0.319, 21.694], [5.916, 2.953, 23.979], [5.358, 5.449, 18.329], [4.165, 5.712, 25.74], [0.662, 1.835, 24.272], [4.179, 8.521, 25.801], [7.649, 8.135, 20.344], [1.649, 4.151, 19.105], [5.918, 4.422, 25.368], [7.672, 8.521, 25.799], [5.923, 8.205, 23.978], [4.265, 8.11, 20.354], [9.345, 9.317, 20.096], [9.416, 5.681, 23.794], [2.497, 5.443, 21.644], [2.393, 1.935, 20.527], [9.426, 9.674, 25.37], [9.426, 8.203, 23.986], [0.771, 4.315, 21.716], [4.238, 1.549, 22.137], [7.714, 1.575, 22.116], [0.677, 8.518, 25.806], [9.338, 3.971, 20.09], [4.242, 2.784, 20.323], [0.553, 2.8, 20.268], [7.668, 1.837, 24.268], [5.925, 9.671, 25.369], [5.947, 9.289, 20.091], [4.698, 7.584, 18.161], [5.92, 0.429, 23.787], [7.664, 5.714, 25.746], [7.672, 7.088, 24.274], [4.169, 0.462, 25.743], [2.414, 2.949, 23.989], [9.421, 0.428, 23.783], [2.409, 5.677, 23.791], [0.571, 6.833, 22.005], [2.556, 6.923, 20.224], [6.038, 4.188, 20.028], [2.466, 9.544, 19.834], [0.667, 5.71, 25.751], [2.424, 9.671, 25.375], [4.111, 9.55, 21.806], [9.415, 2.956, 23.981], [1.363, 1.504, 11.946], [8.284, 10.36, 10.919], [0.488, 8.882, 14.459], [5.814, 8.515, 16.688], [8.912, 6.477, 17.474], [10.496, 6.141, 13.198], [2.879, 4.384, 19.85], [4.867, 9.736, 12.86], [1.0, 3.589, 15.293], [7.796, 6.173, 12.829], [3.586, 3.48, 14.312], [4.77, 7.842, 14.868], [0.71, 8.121, 20.306], [9.043, 4.35, 14.46], [2.498, 6.5, 12.093], [9.73, 4.553, 17.06], [4.128, 5.55, 16.724], [5.964, 1.598, 20.236], [7.654, 9.541, 21.916], [5.125, 6.504, 11.849], [3.9, 1.102, 18.81], [4.199, 4.271, 21.834], [6.277, 10.18, 14.23], [3.656, 6.118, 14.895], [4.249, 6.855, 22.106], [2.209, 1.916, 14.6], [5.3, 1.709, 17.3], [3.72, 0.702, 13.608], [7.639, 2.322, 18.276], [9.08, 1.027, 17.744], [7.615, 1.249, 14.437], [7.67, 4.27, 21.966], [10.279, 10.448, 10.496], [6.768, 8.521, 11.925], [9.31, 1.463, 20.081], [2.358, 0.169, 17.792]]}, "structure_after_r2SCAN": {"cell_angstrom": [10.5, 10.5, 31.0], "elements": "Si O Si O O O O O O Si O O Si O O O Si O O O Si O O O Si O O O O O Si O Si Si Si Si Si Si O O O O O Si Si O O O Si O O Si O Si Si O O Si O Si O O O O Si O O O O O Si O O O O Hf O O O O Hf O O Hf O Hf Hf O O O O O Hf O Hf O Hf O Hf Hf Hf O Hf O Hf O Hf O Hf O O Hf O O Hf O Hf O O O O O O Hf Hf Hf Hf O O O O Hf O O O O O O O O O Hf O O O Po Po Po Po O O Po O O O O Po O O O O O O O O O O Po O Po Po O O Po Po O O O O Po", "tags": "110101100111101110000000111110101111000111001001001010011001101110010001122221121222121211112112111212122211222112112211121112211222222211112212111111111111111111111111111111111111", "positions_angstrom": [[1.08, 5.764, 11.986], [1.313, 9.55, 12.634], [9.562, 9.841, 6.481], [8.11, 1.858, 10.182], [8.583, 8.67, 5.873], [1.426, 4.186, 12.142], [8.952, 7.164, 15.047], [3.155, 3.699, 8.036], [9.185, 4.072, 5.776], [5.131, 2.564, 11.374], [2.325, 10.248, 10.27], [0.454, 5.889, 10.503], [8.142, 7.131, 9.194], [2.905, 9.26, 7.768], [5.702, 3.434, 12.619], [3.71, 8.09, 10.084], [2.546, 8.944, 9.332], [1.441, 1.63, 7.472], [7.373, 2.01, 5.955], [2.531, 6.176, 7.486], [7.741, 3.559, 6.407], [5.068, 5.57, 7.766], [2.299, 7.861, 5.545], [6.284, 1.317, 8.227], [1.144, 10.568, 11.381], [1.325, 2.987, 9.766], [9.445, 6.422, 8.462], [5.823, 3.159, 10.015], [5.553, 0.988, 11.541], [8.574, 0.166, 7.498], [5.219, 3.924, 14.113], [7.752, 3.458, 8.063], [3.754, 6.714, 10.958], [7.017, 2.476, 9.162], [9.012, 6.212, 13.727], [9.888, 3.882, 15.285], [7.122, 0.737, 6.971], [2.515, 6.272, 5.868], [0.587, 4.054, 7.491], [1.681, 7.977, 15.257], [3.18, 2.051, 16.362], [3.522, 5.509, 9.902], [2.121, 0.061, 5.567], [1.067, 1.28, 5.903], [6.718, 7.092, 11.626], [4.037, 5.784, 5.391], [10.129, 0.573, 5.568], [1.209, 8.034, 9.304], [3.575, 5.255, 8.32], [0.416, 9.106, 6.993], [9.472, 2.317, 14.988], [7.108, 8.424, 6.572], [1.11, 0.312, 15.551], [5.492, 5.781, 6.205], [1.964, 9.177, 6.442], [9.189, 7.999, 10.18], [8.852, 0.256, 12.777], [1.657, 3.068, 8.208], [7.347, 8.009, 8.131], [1.941, 2.928, 11.247], [7.141, 6.371, 10.18], [6.373, 9.893, 6.412], [6.998, 5.943, 17.156], [3.538, 2.81, 11.221], [10.466, 7.095, 9.581], [0.985, 2.749, 5.194], [1.237, 5.369, 5.32], [7.78, 0.582, 15.939], [6.233, 7.219, 5.939], [6.572, 4.59, 5.879], [0.334, 4.105, 5.891], [5.013, 10.371, 16.726], [6.081, 6.963, 19.831], [2.734, 8.525, 23.715], [0.971, 3.591, 25.53], [4.483, 7.411, 24.002], [6.229, 6.004, 23.516], [0.797, 1.862, 21.799], [5.034, 3.714, 17.917], [7.987, 0.784, 25.467], [6.223, 0.457, 21.436], [4.479, 3.595, 25.529], [0.978, 0.782, 25.473], [4.477, 2.16, 24.004], [6.124, 3.014, 15.124], [0.983, 7.408, 24.009], [9.702, 5.672, 21.294], [7.975, 3.594, 25.526], [7.948, 7.15, 21.779], [7.842, 8.386, 17.904], [1.084, 9.856, 21.541], [1.263, 1.373, 18.502], [9.725, 4.744, 25.103], [9.39, 6.869, 19.622], [6.263, 5.739, 21.466], [2.721, 0.748, 23.518], [9.677, 0.47, 21.418], [5.395, 5.513, 14.34], [7.95, 3.139, 20.164], [2.725, 4.743, 25.104], [2.782, 0.64, 21.436], [6.227, 3.276, 23.708], [5.329, 5.739, 18.175], [4.476, 6.035, 25.47], [0.973, 2.158, 24.001], [4.489, 8.843, 25.53], [7.93, 8.43, 20.073], [2.026, 4.371, 18.783], [6.228, 4.745, 25.098], [7.983, 8.844, 25.528], [6.234, 8.528, 23.707], [4.538, 8.446, 20.157], [9.65, 9.526, 19.903], [9.726, 6.004, 23.523], [2.811, 5.732, 21.386], [2.729, 2.352, 20.404], [9.736, 9.996, 25.099], [9.736, 8.526, 23.715], [1.093, 4.645, 21.382], [4.568, 1.852, 21.891], [8.062, 1.894, 21.848], [0.988, 8.84, 25.536], [9.657, 4.248, 19.801], [4.569, 3.076, 20.081], [0.875, 3.051, 19.948], [7.978, 2.16, 23.997], [6.236, 9.993, 25.099], [6.227, 9.588, 19.855], [4.868, 7.941, 17.924], [6.23, 0.751, 23.516], [7.974, 6.036, 25.476], [7.983, 7.411, 24.003], [4.48, 0.784, 25.472], [2.724, 3.272, 23.718], [9.732, 0.75, 23.512], [2.719, 6.0, 23.52], [0.834, 7.163, 21.727], [2.855, 7.212, 19.989], [6.305, 4.49, 19.795], [2.848, 9.796, 19.658], [0.977, 6.033, 25.48], [2.734, 9.993, 25.104], [4.429, 9.867, 21.629], [9.725, 3.278, 23.71], [1.342, 1.589, 11.937], [8.308, 10.389, 10.904], [0.406, 9.243, 14.53], [6.057, 8.735, 16.466], [8.904, 6.56, 17.224], [10.509, 6.447, 12.994], [3.255, 4.736, 19.514], [4.767, 9.969, 12.874], [1.007, 3.972, 15.172], [7.78, 6.525, 12.713], [3.608, 3.75, 14.242], [4.587, 8.182, 14.802], [1.02, 8.429, 20.036], [9.047, 4.642, 14.076], [2.508, 6.596, 12.024], [9.395, 4.577, 16.662], [3.943, 5.866, 16.723], [6.282, 1.9, 20.035], [7.95, 9.848, 21.667], [5.133, 6.633, 11.78], [4.267, 1.371, 18.661], [4.497, 4.586, 21.596], [6.33, 10.237, 14.022], [3.567, 6.42, 14.899], [4.555, 7.171, 21.87], [2.206, 2.254, 14.651], [5.875, 2.015, 17.199], [3.692, 0.872, 13.728], [7.769, 2.514, 18.04], [9.601, 1.394, 17.512], [7.646, 1.517, 14.162], [7.987, 4.589, 21.68], [10.297, 10.46, 10.505], [6.72, 8.694, 11.547], [9.569, 1.732, 19.76], [2.813, 0.407, 17.637]]}, "run_times": ["melt and quench of 2 cells with the learned potential PET-MAD, 64 runs (180 atoms): 2,282 to 5,614 s each on 4 vCPUs (AMD EPYC, Intel Xeon).", "r²SCAN relaxation, 125 runs (180 atoms): 620 to 2,383 s each on 16 vCPUs (AMD EPYC, Intel Xeon).", "HSE06 single point, 4 runs (180 atoms): 995 to 1,113 s each on 16 vCPUs (AMD EPYC)."]}